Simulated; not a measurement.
{"formula": "SrMg3(CO3)4", "space_group": "R32", "property": "lattice thermal conductivity", "of": {"temperature_K": 300}, "method": {"name": "the phonons' Boltzmann equation with three-phonon, four-phonon and isotope scattering, and wave-like tunnelling between branches, on forces from r²SCAN", "program": "The DFT code, and phono3py 4.13, with our own scripts for the force constants, the four-phonon rates and the isotopes' scattering", "known_error": "In our test of r²SCAN near 300 K on 44 crystals that are bonded in three dimensions, it lay typically 13% above single crystals' measured values and 50% above polycrystals', and one in ten was off by a factor of 2. Our first tests had four-phonon rates from the quartic constants alone. With this record's method, on r²SCAN's or r²SCAN+rVV10's forces from the DFT code, 68 crystals' conductivities near 300 K lay a median of 12% above their measured values, and missed them by a factor of 1.3 on average. Most of those have no molecular ion."}, "notes": ["The crystal is taken as perfectly ordered, and any mixing of its elements on one kind of site, as in a solid solution, would usually lower the conductivity, and greatly if their masses differ widely.", "The conductivity is a mean over directions, for the perfect lattice as it is at 0 K, whether or not that survives to this temperature.", "The force constants were fitted to the forces in 70 randomly displaced supercells, with Born charges found by perturbation theory with r²SCAN.", "The strongest bonds set the cubic forces' share, which says little of a loosely held atom.", "The carriers' medians are weighted by the heat that each mode carries, and that of the free path needn't be the product of the other two. These medians follow whichever modes still carry the heat, so more scattering can raise them.", "Branches are counted from the lowest at each wavevector.", "The phonons' mesh has 375 wavevectors, and a listed mode's share of the heat is that of all its equivalent wavevectors together. The modes nearest Γ also stand for the longer waves that the mesh misses, so their shares, and those of the lowest frequencies, depend on the mesh. The four-phonon rates are sampled at random, so the lifetime and share of a mode that is scattered mostly that way can be far off.", "Tunnelling between branches is in the conductivity, and is left out of the shares of the heat and of the medians.", "An element's sites are numbered in the order in which the structure lists them.", "Wavevectors q are in the reciprocal axes of the conventional cell.", "The remaining notes are on the crystal's structure and ground state.", "The gap in r²SCAN is typically 20 to 30% too narrow, by our tests."], "structure": {"cell": {"a": 9.576, "c": 7.902}, "sites": [["Sr", "3a", 0, 0, 0], ["Mg", "9d", 0.5466, 0, 0], ["C", "3b", 0, 0, 0.5], ["C", "9e", 0.4517, 0, 0.5], ["O", "9e", 0.5874, 0, 0.5], ["O", "9e", 0.8654, 0, 0.5], ["O", "18f", 0.0124, 0.2131, 0.1899]], "relaxed_in": "r²SCAN", "starting_structure": "a calculated one from the Alexandria database"}, "values": {"conductivity_W_per_m_K": 4.0, "conductivity_by_axis_W_per_m_K": {"a": 4.0, "b": 4.0, "c": 4.0}, "isotopically_pure_conductivity_W_per_m_K": 4.0, "conductivity_in_100_nm_grains_W_per_m_K": 3.5, "conductivity_by_axis_within_one_100_nm_grain_W_per_m_K": {"a": 3.5, "b": 3.5, "c": 3.3}, "frequency_below_which_heat_is_carried_in_100_nm_grains_cm-1": {"50%": 102, "90%": 226}, "percent_of_heat_by_the_lowest_three_branches_in_100_nm_grains": 44, "lattice_thermal_diffusivity_mm2_per_s": 1.6, "isochoric_heat_capacity_MJ_per_m3_K": 2.43, "heat_carriers": {"median_free_path_nm": null, "median_speed_km_per_s": 2.7, "median_lifetime_ps": null, "percent_of_heat_capacity_that_carries_half_the_heat": null}, "frequency_below_which_heat_is_carried_cm-1": {"50%": 93, "90%": 212}, "percent_of_heat_by_frequency_cm-1": {"0 to 50": 19, "50 to 100": 35, "100 to 150": 24, "150 to 200": 10, "200 to 250": 6, "250 to 300": 2, "over 300": 4}, "percent_of_heat_by_branch": {"1": 18, "2": 19, "3": 12, "4": 14, "5": 8, "6": 5, "7 to 60": 25}, "modes_that_carry_the_most_heat": [{"branch": 4, "at": "q = (1/5, 0, 0)", "equivalent_wavevectors": 6, "frequency_cm-1": 60, "speed_km_per_s": 6.0, "lifetime_ps": null, "percent_of_heat": null}, {"branch": 2, "at": "q = (1/5, 0, 0)", "equivalent_wavevectors": 6, "frequency_cm-1": 35, "speed_km_per_s": 4.4, "lifetime_ps": null, "percent_of_heat": null}, {"branch": 2, "at": "q = (1/5, 0, 1/5)", "equivalent_wavevectors": 6, "frequency_cm-1": 42, "speed_km_per_s": 3.4, "lifetime_ps": null, "percent_of_heat": null}, {"branch": 1, "at": "q = (1/5, 0, 0)", "equivalent_wavevectors": 6, "frequency_cm-1": 25, "speed_km_per_s": 3.2, "lifetime_ps": null, "percent_of_heat": null}, {"branch": 3, "at": "q = (0, 0, 1/5)", "equivalent_wavevectors": 2, "frequency_cm-1": 52, "speed_km_per_s": 5.8, "lifetime_ps": null, "percent_of_heat": null}, {"branch": 4, "at": "q = (0, 1/5, 1/5)", "equivalent_wavevectors": 6, "frequency_cm-1": 70, "speed_km_per_s": 4.7, "lifetime_ps": null, "percent_of_heat": null}, {"branch": 1, "at": "q = (1/5, 1/5, 1/5)", "equivalent_wavevectors": 12, "frequency_cm-1": 50, "speed_km_per_s": 3.2, "lifetime_ps": null, "percent_of_heat": null}, {"branch": 1, "at": "q = (0, 1/5, 1/5)", "equivalent_wavevectors": 6, "frequency_cm-1": 43, "speed_km_per_s": 3.2, "lifetime_ps": null, "percent_of_heat": null}], "heat_capacity_weighted_anharmonic_linewidth_percent_of_frequency": 1.7, "cubic_forces_at_classical_thermal_displacements_percent_of_harmonic": 13, "four_phonon_percent_of_heat_carrying_phonons_scattering": 20, "tunnelling_percent_of_conductivity": 12}, "ground_state": {"method": "r²SCAN", "program": "dft", "energy_above_hull_meV_per_atom": 13, "magnetic_order": "none"}, "notes_on_the_results": {"notes": ["The isotopes' scattering is by Tamura's formula, with each atom's density of modes from our own sum over 16,666 wavevectors, in place of phono3py's widths.", "The four-phonon rates are our own sum of the golden rule. Beside the quartic constants, their amplitude has the cubic ones in second order, which cancel much of the quartic term where stiff bonds swing.", "Resonances, which the three-phonon rates already count, are subtracted from the four-phonon ones, and a rate that then falls below zero is set to zero.", "In a piezoelectric crystal single modes' lifetimes are sensitive to the dynamical quadrupoles, which are left out. So the listed modes have no lifetimes or shares of the heat, and only the speed is given for the carriers.", "The conductivity would be 26% higher without four-phonon scattering, and unchanged in the relaxation-time approximation.", "Our own correction for the longest sound waves, which phono3py's mesh samples poorly, gives 9% of the conductivity.", "The grains' walls are taken to scatter every phonon. The conductivity in grains includes 0.50 W/(m K) of tunnelling, which was calculated again with the walls' scattering added to the modes' widths. The values by axis within one grain include tunnelling.", "Tunnelling isn't calculated again for the mean values without four-phonon scattering and with one isotope of each element, but is held at 0.49 W/(m K).", "By the fitted force constants, the lowest optical mode at Γ is 39 cm⁻¹, with 49% of its kinetic energy on O (24% on O3 and 20% on O1) and 42% on Sr; and the lowest mode of the waves that double the cell, at q = (1/2, 0, 1/2), is 51 cm⁻¹, with 54% of its kinetic energy on Sr and 35% on O (24% on O3). Under 40 cm⁻¹ the fit can be off by tens of cm⁻¹, and can hide a weak instability. A mode can be low because its atoms are heavy, so these shares needn't show which atom is held most loosely.", "A separate calculation of its harmonic spectrum, by frozen waves, found no imaginary mode at its own wavevectors."]}, "run_times": {"this_property": ["Drawing of randomly displaced supercells: 2 s on 4 vCPUs (Intel Xeon).", "r²SCAN single point, 62 runs: from 6 s (80 atoms, 4 k-points) to 23 s (100 atoms, 9 k-points) on 16 vCPUs, summing to 10 min.", "r²SCAN single point, 12 runs: from 11 s (60 atoms, 4 k-points) to 14 s (80 atoms, 2 k-points) on 4 vCPUs (AMD EPYC), summing to 2.4 min.", "r²SCAN DFPT permittivity and Born charges with their ground state (20 atoms, 54 k-points, further k-points of its own for the field's response): 11 s on 16 vCPUs (AMD EPYC).", "phono3py and our own script, phonon Boltzmann transport with three-phonon scattering and randomly sampled four-phonon processes, after a fit of force constants to given forces (20 atoms, 375 three-phonon q-points): 22 min on 16 vCPUs (AMD EPYC).", "Together these used 8.8 vCPU-hours."]}}